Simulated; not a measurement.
{"formula": "TlNpSnBr6", "space_group": "P-31c", "property": "magnetic ordering temperature, exchange couplings and magnons", "method": {"name": "r²SCAN+U (U = 1 eV on Np) fit to collinear orders' energies, with a classical Monte Carlo", "program": "The DFT code and UppASD 6.0.2", "known_error": "Our tests had too few crystals with such spins to give its error."}, "notes": ["These values belong to the calculated collinear order, which may well not be the real one, and another order would have others.", "The couplings are from the energies of collinear orders, with the relaxed crystal held. 9 runs were made, in cells of up to 36 atoms. The k-meshes have 9 to 18 points.", "The remaining notes are on the crystal's structure and ground state.", "The ground state's moments on neptunium are the spins alone, without the orbital moments that spin–orbit coupling brings. The real moments on neptunium, and their order, may be quite different, or they may vanish.", "With spin–orbit coupling a gap in r²SCAN+U is usually too narrow, so it needn't be nearer the real one than the gap without.", "r²SCAN+U can choose the wrong magnetic order, or give one to a crystal that really has none."], "caution": "Some of these results are doubtful; see the notes after them.", "values": {"curie_temperature_K": null}, "structure": {"cell": {"a": 7.613, "c": 14.094}, "sites": [["Tl", "2b", 0, 0, 0], ["Np", "2c", "1/3", "2/3", 0.25], ["Sn", "2d", "2/3", "1/3", 0.25], ["Br", "12i", 0.0072, 0.3698, 0.1306]], "relaxed_in": "r²SCAN+U (U = 1 eV on Np)", "starting_structure": "a calculated one from the Alexandria database"}, "ground_state": {"method": "r²SCAN+U", "program": "dft", "energy_above_hull_meV_per_atom": 36, "magnetic_order": "ferromagnetic", "kind_of_order_is_decided_in_this_method": false}, "notes_on_the_results": {"notes": ["The fit is too poor for any of the figures below to be given as a value. Such a misfit comes from couplings of more than two spins, from orbitals that are filled differently in different orders, or from longer couplings than could be fitted.", "They are fitted to E = −Σ J e·e over pairs of unit vectors, so a positive J favours parallel spins. There are 2 couplings, out to 8.3 Å, which take in those of longer bonds. Of the couplings, 1 is too small to tell from none, and taken as none. The fit misses the energies by 0.01 meV per spin, where those energies span 0.07 meV per spin. The spins are Np 4.0 μB, by the orders' net moments. Spin–orbit coupling is left out, and the functional describes the f moments of Np badly, so what follows may be far from the truth.", "No coupling reaches 0.01 meV, so its spins are as good as free, and there are no values.", "The remaining notes are on the crystal's structure and ground state.", "The magnetic order is undecided, since the lowest states are too close to rank with confidence. The spins lie 7.6 Å or more apart and hardly couple, so they would be paramagnetic at all but the lowest temperatures.", "The gap depends on the order: in r²SCAN+U and on the same k-points, another state, with opposed spins and no net moment, has a gap that is 0.09 eV wider."]}, "run_times": {"this_property": ["r²SCAN+U single point, 2 runs (18 atoms, 18 k-points, spin-polarised): 71 to 87 s each on 4 vCPUs (Intel Xeon).", "r²SCAN+U single point, 7 runs (36 atoms, spin-polarised): from 28 s to 1.9 min (both of those: 12 k-points) on 16 vCPUs, summing to 6.0 min.", "Together these used 1.8 vCPU-hours."]}}